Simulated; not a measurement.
{"material": "amorphous SiO₂/largely crystalline HfO₂ with an oxide layer of 75% Lu and 25% Rb", "family": "dipole layers between amorphous silica and largely crystalline hafnia", "design": {"dopant": "Rb", "codopant": "Lu", "share": 75}, "added_cations_1e14_per_cm2": {"Lu": 5.44, "Rb": 1.81}, "method": "Learned potentials made this structure. NEP89 quenched the two films, and PET-MAD relaxed them, and then, with every mass set to 25 u, melted the middle of the stack at 5000 K, held it at 3200 K for 4.5 ps, cooled it to 1400 K in 9 ps and then to 100 K, and relaxed it. r²SCAN at 500 eV (PAW, Γ point, dipole correction) then relaxed it for up to 12 steps, towards 0.12 eV/Å. Atoms tagged 0 stayed where the potentials put them, and those tagged 2 moved as one body. The undoped stacks' and crystalline oxides' values were calculated beforehand in the DFT code, with the same PAW files. A threshold shift is the vacuum step of a blank, which is the same stack with a layer of HfO₂, less this stack's.", "check_against_measurements": "This method missed its check: for six elements, differences between mean shifts were 0.32 V off, where 0.25 was allowed and predicting no change gives 0.44. That supports a large change's direction, and not its size. The other quantities are unchecked. No measured shift was compared for Lu. No measured shift was compared for Rb.", "limits": "There is no silicon channel, gate metal or fixed charge, and the layer was put at the interface by hand. The potentials have no explicit long-range electrostatics. PET-MAD's energies favour large dipoles more than r²SCAN's do, so it probably exaggerates differences between layers. The slab's free faces can set its gap. The melt's height is fixed by an assumed volume for each oxide, which the added thickness mostly repeats.", "note": "This is one small glass. Its step scatters from glass to glass by 0.6 to 1.2 V, depending on the layer, so only the mean of many is a prediction. A state's shares are as the DFT code divides it among the atoms, and another division would give other shares.", "zero_of_the_shifts": "The blank only adds HfO₂ to HfO₂, which should shift nothing, yet its vacuum step lies 0.26 ± 0.05 V from that of the stack with no layer, for an unknown cause. So the zero of these shifts is unsure by about that much, and those from the blank were mostly more negative than the measured ones.", "threshold_shift_of_all_cells_V": {"mean": -0.663, "standard_error": 0.092, "cells": 127, "mean_from_the_stack_with_no_layer": -0.401}, "r2SCAN": {"vacuum_step_hafnia_less_silica_eV": -0.391, "slab_gap_eV": 4.048, "highest_filled_state_shares": {"Si": 0.0, "O": 0.85, "Hf": 0.04, "Lu": 0.11, "Rb": 0.01}, "lowest_empty_state_shares": {"Si": 0.09, "O": 0.59, "Hf": 0.27, "Lu": 0.03, "Rb": 0.02}, "threshold_shift_V": -1.014, "largest_force_left_eV_per_angstrom": 0.056, "dopants": {"Lu": {"effective_coordination_number": 5.12, "oxygen_bond_angstrom": 2.186, "share_of_its_oxygens_on_Si": 0.15, "share_of_its_oxygens_on_Hf": 0.92}, "Rb": {"effective_coordination_number": 5.25, "oxygen_bond_angstrom": 2.91, "share_of_its_oxygens_on_Si": 0.27, "share_of_its_oxygens_on_Hf": 0.73}}, "Si_O_Si_bridges": 46, "oxygens_on_one_Si": 4, "O_O_bonds": 0}, "structure_from_the_learned_potentials": {"cell_angstrom": [10.5, 10.5, 29.0], "elements": "Si O Si O O Si Si O Si O O O O Si O Si O O O O Si O Si O O Si Si Si O O O O Si O O Si O O O Si O O O Si O Si O O O O O O O Si Si O O O O O O O Si Si Si O Si O O Si O O O Hf O O O Hf Hf O Hf O O O O O O O O O O Hf O O O Hf O O O Hf O O O O O Hf O O O Hf O Hf O Hf Hf O Hf O O O O O Hf Hf O Hf Hf O O O Hf O Hf Hf O O Hf O O O Hf O Hf Hf Lu Lu O O Lu O O O Lu O O O Lu O Rb O Lu Rb", "tags": "000011000110111111111010000111101010110101001101010011001110000000001100122111212212122122211111112122112221221221221211122211112212211221222111111111111111111111", "positions_angstrom": [[4.75, 7.036, 8.633], [2.42, 5.132, 5.887], [0.911, 1.338, 6.152], [9.968, 1.146, 5.383], [5.644, 0.637, 11.902], [7.442, 5.798, 9.322], [4.015, 5.354, 6.265], [6.361, 6.863, 8.843], [9.177, 10.267, 5.816], [9.33, 9.148, 11.622], [2.549, 2.586, 12.823], [8.077, 5.046, 7.986], [10.342, 6.691, 11.728], [4.387, 0.23, 10.94], [6.829, 4.728, 10.372], [9.686, 0.256, 11.416], [2.46, 4.181, 10.526], [8.342, 0.956, 12.025], [4.523, 0.976, 9.496], [2.06, 8.599, 9.756], [1.43, 4.678, 9.364], [4.184, 5.686, 7.874], [3.276, 8.124, 10.76], [8.884, 2.545, 8.098], [4.571, 6.675, 5.477], [6.017, 2.934, 6.24], [1.333, 4.062, 6.481], [6.936, 1.503, 11.415], [2.978, 7.811, 12.273], [8.246, 6.764, 10.386], [4.523, 9.172, 10.618], [9.097, 10.41, 7.456], [10.157, 5.065, 11.639], [2.568, 8.235, 5.496], [2.983, 0.392, 11.71], [8.727, 3.839, 7.124], [0.472, 0.75, 12.271], [7.022, 1.311, 9.789], [7.56, 3.459, 6.035], [9.459, 7.721, 10.838], [10.188, 4.301, 6.487], [6.393, 5.426, 13.077], [1.618, 2.688, 5.646], [0.97, 7.788, 8.849], [1.404, 6.239, 8.977], [1.993, 0.988, 12.861], [4.386, 8.223, 7.573], [0.831, 4.493, 12.603], [6.209, 0.022, 7.492], [9.844, 0.702, 9.881], [0.701, 8.116, 7.314], [10.209, 9.089, 5.296], [10.459, 4.491, 10.121], [2.328, 4.067, 12.133], [6.171, 10.5, 5.862], [0.667, 1.459, 7.752], [10.045, 8.166, 9.432], [3.529, 4.818, 12.881], [4.005, 6.866, 10.041], [5.818, 1.536, 5.4], [7.659, 10.104, 5.286], [1.819, 3.884, 8.002], [4.148, 8.184, 5.95], [5.887, 1.155, 8.601], [1.2, 8.951, 6.01], [4.926, 4.071, 5.847], [9.696, 1.158, 8.342], [5.078, 9.391, 5.36], [8.748, 4.546, 12.207], [7.114, 4.503, 11.972], [1.77, 10.483, 6.022], [5.759, 2.565, 7.81], [9.0, 9.341, 16.189], [4.302, 2.387, 23.29], [0.302, 9.391, 21.702], [7.094, 4.178, 20.017], [2.342, 4.053, 15.474], [6.073, 9.393, 19.519], [6.968, 7.637, 22.187], [1.518, 5.837, 18.006], [4.305, 5.886, 23.289], [3.159, 0.638, 23.712], [8.097, 1.716, 17.237], [5.601, 7.635, 23.659], [4.379, 0.05, 19.476], [0.304, 5.889, 21.701], [5.552, 9.39, 21.703], [9.624, 3.585, 18.965], [0.349, 4.137, 23.656], [8.078, 2.387, 21.898], [8.081, 5.887, 21.896], [2.835, 5.796, 16.43], [6.718, 7.485, 20.074], [6.039, 8.59, 17.701], [3.908, 7.839, 19.68], [5.957, 5.707, 19.265], [8.45, 6.33, 15.529], [2.633, 2.311, 18.368], [8.408, 4.137, 23.709], [2.924, 6.017, 19.525], [5.55, 2.388, 21.703], [3.16, 7.638, 23.711], [5.834, 7.447, 14.905], [1.398, 7.655, 20.098], [0.299, 2.386, 21.699], [9.554, 2.386, 23.286], [3.158, 4.138, 23.714], [3.034, 9.747, 17.281], [5.6, 4.136, 23.659], [9.557, 9.386, 23.29], [9.554, 1.07, 19.474], [9.553, 5.886, 23.286], [0.352, 0.638, 23.658], [6.692, 5.592, 15.332], [1.717, 4.137, 22.186], [2.83, 9.388, 21.899], [9.476, 0.199, 17.471], [5.553, 5.887, 21.702], [8.276, 9.45, 18.784], [0.541, 9.514, 18.382], [4.32, 4.56, 19.839], [8.411, 0.639, 23.714], [4.304, 9.387, 23.288], [6.967, 0.637, 22.188], [6.778, 5.741, 17.446], [9.937, 8.854, 19.798], [6.187, 1.854, 16.366], [6.347, 3.448, 15.138], [2.828, 2.388, 21.901], [2.831, 5.886, 21.899], [7.887, 2.361, 19.233], [5.6, 0.639, 23.661], [1.717, 0.636, 22.184], [2.684, 9.436, 19.227], [4.546, 5.255, 15.31], [8.079, 9.388, 21.905], [1.719, 7.637, 22.185], [6.912, 0.722, 20.114], [8.41, 7.634, 23.713], [0.351, 7.638, 23.657], [6.966, 4.137, 22.185], [1.593, 4.211, 20.104], [4.028, 3.526, 14.571], [0.787, 2.27, 19.264], [4.718, 8.893, 16.153], [8.078, 7.725, 17.249], [2.126, 0.604, 14.385], [5.899, 0.068, 15.647], [4.215, 6.76, 13.608], [4.183, 2.102, 15.909], [9.334, 7.146, 18.965], [1.748, 0.594, 20.137], [2.381, 1.132, 16.502], [5.917, 2.438, 18.282], [0.431, 1.607, 17.221], [6.662, 2.938, 12.094], [10.373, 5.451, 19.511], [3.053, 7.395, 15.319], [9.985, 3.844, 15.561], [4.152, 6.044, 17.879], [4.313, 2.324, 19.666], [7.683, 9.199, 13.887]]}, "structure_after_r2SCAN": {"cell_angstrom": [10.5, 10.5, 29.0], "elements": "Si O Si O O Si Si O Si O O O O Si O Si O O O O Si O Si O O Si Si Si O O O O Si O O Si O O O Si O O O Si O Si O O O O O O O Si Si O O O O O O O Si Si Si O Si O O Si O O O Hf O O O Hf Hf O Hf O O O O O O O O O O Hf O O O Hf O O O Hf O O O O O Hf O O O Hf O Hf O Hf Hf O Hf O O O O O Hf Hf O Hf Hf O O O Hf O Hf Hf O O Hf O O O Hf O Hf Hf Lu Lu O O Lu O O O Lu O O O Lu O Rb O Lu Rb", "tags": "000011000110111111111010000111101010110101001101010011001110000000001100122111212212122122211111112122112221221221221211122211112212211221222111111111111111111111", "positions_angstrom": [[4.75, 7.036, 8.633], [2.42, 5.132, 5.887], [0.911, 1.338, 6.152], [9.968, 1.146, 5.383], [5.589, 0.578, 11.866], [7.414, 5.769, 9.312], [4.015, 5.354, 6.265], [6.361, 6.863, 8.843], [9.177, 10.267, 5.816], [9.281, 9.08, 11.589], [2.452, 2.432, 12.737], [8.077, 5.046, 7.986], [10.319, 6.619, 11.718], [4.356, 0.176, 10.875], [6.76, 4.686, 10.31], [9.622, 0.182, 11.394], [2.403, 4.102, 10.487], [8.287, 0.872, 12.023], [4.505, 0.96, 9.456], [2.057, 8.593, 9.75], [1.398, 4.673, 9.349], [4.184, 5.686, 7.874], [3.281, 8.098, 10.745], [8.884, 2.545, 8.098], [4.571, 6.675, 5.477], [6.017, 2.934, 6.24], [1.333, 4.062, 6.481], [6.896, 1.43, 11.402], [3.0, 7.783, 12.256], [8.223, 6.703, 10.39], [4.538, 9.126, 10.538], [9.097, 10.41, 7.456], [10.096, 4.997, 11.596], [2.568, 8.235, 5.496], [2.928, 0.279, 11.602], [8.727, 3.839, 7.124], [0.414, 0.643, 12.235], [7.019, 1.259, 9.778], [7.56, 3.459, 6.035], [9.442, 7.652, 10.828], [10.188, 4.301, 6.487], [6.28, 5.322, 12.992], [1.618, 2.688, 5.646], [0.97, 7.788, 8.849], [1.408, 6.236, 8.968], [1.945, 0.832, 12.78], [4.386, 8.223, 7.573], [0.747, 4.355, 12.538], [6.209, 0.022, 7.492], [9.805, 0.677, 9.872], [0.701, 8.116, 7.314], [10.209, 9.089, 5.296], [10.407, 4.486, 10.056], [2.243, 3.923, 12.082], [6.171, 10.5, 5.862], [0.667, 1.459, 7.752], [10.031, 8.104, 9.424], [3.452, 4.641, 12.821], [3.984, 6.829, 10.025], [5.818, 1.536, 5.4], [7.659, 10.104, 5.286], [1.819, 3.884, 8.002], [4.148, 8.184, 5.95], [5.887, 1.155, 8.601], [1.2, 8.951, 6.01], [4.926, 4.071, 5.847], [9.696, 1.158, 8.342], [5.078, 9.391, 5.36], [8.674, 4.484, 12.127], [7.041, 4.432, 11.903], [1.77, 10.483, 6.022], [5.759, 2.565, 7.81], [8.781, 9.004, 16.056], [4.092, 2.003, 23.176], [0.092, 9.007, 21.588], [6.894, 3.814, 19.905], [2.144, 3.817, 15.36], [5.887, 9.042, 19.425], [6.758, 7.253, 22.073], [1.311, 5.499, 17.877], [4.094, 5.502, 23.175], [2.949, 0.254, 23.598], [7.924, 1.371, 17.107], [5.391, 7.252, 23.546], [4.181, -0.32, 19.385], [0.094, 5.505, 21.588], [5.342, 9.006, 21.59], [9.427, 3.218, 18.842], [0.139, 3.753, 23.543], [7.868, 2.003, 21.784], [7.87, 5.503, 21.783], [2.645, 5.551, 16.315], [6.515, 7.122, 19.954], [5.838, 8.304, 17.596], [3.674, 7.458, 19.57], [5.74, 5.342, 19.179], [8.316, 5.955, 15.471], [2.451, 1.954, 18.306], [8.198, 3.753, 23.596], [2.707, 5.631, 19.408], [5.339, 2.004, 21.589], [2.95, 7.254, 23.597], [5.738, 7.192, 14.874], [1.17, 7.269, 19.989], [0.089, 2.002, 21.585], [9.344, 2.002, 23.172], [2.948, 3.754, 23.6], [2.863, 9.441, 17.182], [5.39, 3.752, 23.545], [9.346, 9.002, 23.176], [9.364, 0.709, 19.349], [9.343, 5.502, 23.173], [0.142, 0.254, 23.545], [6.537, 5.293, 15.276], [1.507, 3.753, 22.072], [2.62, 9.004, 21.786], [9.292, -0.161, 17.348], [5.342, 5.503, 21.588], [8.1, 9.101, 18.662], [0.348, 9.137, 18.249], [4.115, 4.183, 19.73], [8.2, 0.255, 23.6], [4.094, 9.004, 23.174], [6.757, 0.253, 22.074], [6.571, 5.436, 17.363], [9.755, 8.495, 19.678], [6.032, 1.575, 16.236], [6.198, 3.174, 15.012], [2.617, 2.004, 21.787], [2.621, 5.502, 21.786], [7.699, 1.999, 19.118], [5.39, 0.255, 23.547], [1.506, 0.253, 22.071], [2.493, 9.071, 19.121], [4.387, 4.994, 15.243], [7.869, 9.004, 21.792], [1.509, 7.253, 22.072], [6.714, 0.366, 19.997], [8.2, 7.25, 23.599], [0.141, 7.255, 23.544], [6.756, 3.753, 22.072], [1.377, 3.845, 19.985], [3.842, 3.271, 14.525], [0.594, 1.907, 19.168], [4.551, 8.63, 16.043], [7.866, 7.39, 17.161], [2.117, 0.408, 14.281], [5.691, -0.181, 15.479], [4.155, 6.546, 13.54], [4.024, 1.9, 15.896], [9.14, 6.794, 18.834], [1.522, 0.202, 20.022], [2.243, 0.833, 16.444], [5.75, 2.094, 18.167], [0.264, 1.241, 17.104], [6.618, 2.87, 12.027], [10.159, 5.097, 19.399], [2.93, 7.156, 15.214], [9.82, 3.518, 15.531], [3.942, 5.683, 17.781], [4.157, 1.955, 19.57], [7.508, 8.946, 13.769]]}, "run_times": ["melt and quench of 2 cells with the learned potential PET-MAD, 64 runs (162 atoms): 2,003 to 5,338 s each on 4 vCPUs (AMD EPYC, Intel Xeon).", "r²SCAN relaxation, 128 runs (162 atoms): 145 to 901 s each on 16 vCPUs (AMD EPYC, Intel Xeon).", "HSE06 single point, 4 runs (162 atoms): 586 to 920 s each on 16 vCPUs (AMD EPYC, Intel Xeon)."]}